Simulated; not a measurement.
{"formula": "Hf15SiO32", "space_group": "P1", "property": "relaxed structure and formation energy", "method": {"name": "r²SCAN", "program": "dft", "known_error": "On oxides and halides in our tests, it missed measured formation enthalpies by 0.07 eV per atom and volumes by 1% on average. Its competing phases and elements may have used any of our builds. Put on one zero, their energies agreed within 0.13 meV per atom in nine of ten, but about one magnetic run in fifty ended in another state."}, "notes": ["The values with spin–orbit coupling rest on a further run, with no atom moved. All the others leave it out.", "The hull is built from a list of measured and predicted phases of these elements, in the same method. Most of those were relaxed by a learned potential and then loosely by DFT, which in a few left the potential's cell as it was.", "In our tests the cohesive energies of 22 transition metals missed by 0.4 eV per atom on average, and a compound carries its elements' errors in proportion.", "A label such as Hf1 counts that element's sites, in the structure's order.", "The formation energy is relative to hcp Hf, diamond Si and O₂ molecules.", "Our list of phases has no other structure of this formula, so none was compared.", "The gap in r²SCAN is typically 20 to 30% too narrow, by our tests."], "caution": "Some of these results are doubtful; see the notes after them.", "structure": {"cell": {"a": 7.356, "b": 7.421, "c": 10.188, "alpha": 84.07, "beta": 82.78, "gamma": 87.62}, "sites": [["Hf", "1a", 0, 0, 0], ["Hf", "1a", -0.0006, 0.0098, 0.5007], ["Hf", "1a", 0.1646, 0.2599, 0.2255], ["Hf", "1a", 0.2062, 0.7185, 0.2236], ["Hf", "1a", 0.2141, 0.7154, 0.7201], ["Hf", "1a", 0.4454, 0.0586, 0.5087], ["Hf", "1a", 0.4576, 0.0509, 0.9974], ["Hf", "1a", 0.4913, 0.5154, 0.4988], ["Hf", "1a", 0.5007, 0.5086, 0.0012], ["Hf", "1a", 0.6674, 0.7605, 0.7286], ["Hf", "1a", 0.6682, 0.7609, 0.2277], ["Hf", "1a", 0.7041, 0.2176, 0.229], ["Hf", "1a", 0.7268, 0.2248, 0.7305], ["Hf", "1a", 0.962, 0.5488, 0.5027], ["Hf", "1a", 0.962, 0.5395, 0.9955], ["Si", "1a", 0.1577, 0.2461, 0.7464], ["O", "1a", 0.0075, 0.2843, 0.609], ["O", "1a", 0.049, 0.8039, 0.3862], ["O", "1a", 0.0609, 0.7846, 0.8911], ["O", "1a", 0.1051, 0.4745, 0.3293], ["O", "1a", 0.1157, 0.4488, 0.814], ["O", "1a", 0.1955, 0.9807, 0.6357], ["O", "1a", 0.1987, 0.9925, 0.1304], ["O", "1a", 0.2229, 0.5163, 0.084], ["O", "1a", 0.2234, 0.5736, 0.5607], ["O", "1a", 0.2428, 0.1093, 0.3911], ["O", "1a", 0.2459, 0.1166, 0.8811], ["O", "1a", 0.3737, 0.2655, 0.6462], ["O", "1a", 0.4224, 0.6547, 0.3251], ["O", "1a", 0.4227, 0.6527, 0.8322], ["O", "1a", 0.4414, 0.2481, 0.1382], ["O", "1a", 0.4709, 0.7755, 0.0837], ["O", "1a", 0.4828, 0.7824, 0.5898], ["O", "1a", 0.5519, 0.2968, 0.3998], ["O", "1a", 0.5676, 0.2931, 0.8959], ["O", "1a", 0.6005, 0.975, 0.3344], ["O", "1a", 0.6185, 0.974, 0.8332], ["O", "1a", 0.6974, 0.4808, 0.6335], ["O", "1a", 0.7011, 0.4907, 0.1359], ["O", "1a", 0.7207, 0.0497, 0.5872], ["O", "1a", 0.7249, 0.0194, 0.0874], ["O", "1a", 0.7443, 0.613, 0.3932], ["O", "1a", 0.7503, 0.6016, 0.889], ["O", "1a", 0.9171, 0.167, 0.3364], ["O", "1a", 0.9313, 0.7555, 0.635], ["O", "1a", 0.9439, 0.152, 0.8278], ["O", "1a", 0.943, 0.7442, 0.133], ["O", "1a", 0.9701, 0.2688, 0.086]], "relaxed_in": "r²SCAN", "before_relaxation": {"source": "a calculated one from the Open Quantum Materials Database", "space_group": "P1", "cell": {"a": 7.342, "b": 7.373, "c": 10.155, "alpha": 84.14, "beta": 82.78, "gamma": 87.74}, "sites": [["Hf", "1a", 0, 0, 0], ["Hf", "1a", 0.0001, 0.014, 0.502], ["Hf", "1a", 0.1651, 0.2598, 0.2248], ["Hf", "1a", 0.206, 0.7189, 0.223], ["Hf", "1a", 0.2141, 0.7156, 0.7199], ["Hf", "1a", 0.4487, 0.0611, 0.5079], ["Hf", "1a", 0.4572, 0.0514, 0.9975], ["Hf", "1a", 0.4919, 0.5169, 0.4988], ["Hf", "1a", 0.5006, 0.5099, 0.0011], ["Hf", "1a", 0.6677, 0.7614, 0.7268], ["Hf", "1a", 0.6689, 0.7608, 0.226], ["Hf", "1a", 0.7057, 0.218, 0.2275], ["Hf", "1a", 0.7246, 0.2262, 0.7296], ["Hf", "1a", 0.9622, 0.5515, 0.5023], ["Hf", "1a", 0.9635, 0.538, 0.9926], ["Si", "1a", 0.1603, 0.2364, 0.7419], ["O", "1a", 0.0051, 0.284, 0.6046], ["O", "1a", 0.051, 0.8065, 0.3863], ["O", "1a", 0.0622, 0.7842, 0.8909], ["O", "1a", 0.1033, 0.475, 0.3289], ["O", "1a", 0.1157, 0.4468, 0.8115], ["O", "1a", 0.1962, 0.9945, 0.6445], ["O", "1a", 0.1993, 0.9939, 0.1314], ["O", "1a", 0.2223, 0.5149, 0.0828], ["O", "1a", 0.2231, 0.5738, 0.5594], ["O", "1a", 0.2444, 0.1104, 0.3919], ["O", "1a", 0.2466, 0.1156, 0.8821], ["O", "1a", 0.3834, 0.2703, 0.6447], ["O", "1a", 0.4228, 0.6531, 0.3239], ["O", "1a", 0.4228, 0.653, 0.8313], ["O", "1a", 0.4427, 0.2496, 0.1389], ["O", "1a", 0.4697, 0.7755, 0.0828], ["O", "1a", 0.479, 0.7846, 0.5888], ["O", "1a", 0.5559, 0.2986, 0.3984], ["O", "1a", 0.5674, 0.2942, 0.8955], ["O", "1a", 0.6005, 0.9752, 0.3337], ["O", "1a", 0.6163, 0.975, 0.8322], ["O", "1a", 0.6992, 0.4859, 0.6339], ["O", "1a", 0.7028, 0.4918, 0.1349], ["O", "1a", 0.7205, 0.0484, 0.5859], ["O", "1a", 0.7242, 0.0185, 0.0857], ["O", "1a", 0.7453, 0.6159, 0.3929], ["O", "1a", 0.7505, 0.6037, 0.8879], ["O", "1a", 0.9176, 0.1663, 0.3366], ["O", "1a", 0.9352, 0.7604, 0.6358], ["O", "1a", 0.9416, 0.1493, 0.8265], ["O", "1a", 0.9443, 0.745, 0.1326], ["O", "1a", 0.9693, 0.2675, 0.0856]]}}, "values": {"formation_energy_eV_per_atom": -3.706, "energy_above_hull_meV_per_atom": 52, "cohesive_energy_eV_per_atom": 7.69, "band_gap_eV": 4.7, "density_g_per_cm3": 9.74, "volume_Å3_per_atom": 11.43, "magnetic_order": "none", "formation_energy_with_spin_orbit_eV_per_atom": -3.701, "band_gap_with_spin_orbit_eV": 4.69, "dimensions_of_bonding": 3, "is_polar": true, "nearest_neighbours_Å": {"Si–O": 1.72, "Hf–O": 2.0}, "neighbours": {"Hf1, Hf2, Hf3, Hf4, Hf5, Hf6, Hf7, Hf8, Hf9, Hf11, Hf12, Hf14 and Hf15": "7 O at 2.00 to 2.42 Å", "Hf10": "7 O (5 at 2.00 to 2.11 and 2 at 2.37 to 2.47 Å)", "Hf13": "7 O (6 at 2.01 to 2.30 and 1 at 2.83 Å) [1 more O at 3.39 Å]", "Si": "6 O (5 at 1.72 to 1.88 and 1 at 2.36 Å) [SiO₆ octahedron, uneven bonds, angles 75 to 106°]", "O1": "1 Si at 1.88 Å and 3 Hf (1 at 2.18, 1 at 2.30 and 1 at 2.42 Å)", "O2, O3, O4, O10, O14, O18, O21, O27 and O28": "3 Hf at 2.00 to 2.20 Å", "O5, O11 and O30": "1 Si at 1.72 to 1.81 Å and 2 Hf at 2.01 to 2.22 Å", "O6": "3 Hf (1 at 2.07, 1 at 2.11 and 1 at 2.17 Å) and 1 Si at 2.36 Å", "O7, O8, O15, O16, O17, O22, O23, O25, O29, O31 and O32": "4 Hf at 2.05 to 2.37 Å", "O9, O13 and O19": "3 Hf at 2.02 to 2.12 Å", "O12": "1 Si at 1.78 Å and 3 Hf (1 at 2.19, 1 at 2.38 and 1 at 2.83 Å)", "O20 and O26": "3 Hf at 2.03 to 2.14 Å", "O24": "4 Hf at 2.06 to 2.47 Å"}, "shortest_distances_of_other_pairs_Å": {"Hf–Si": 3.13, "Hf–Hf": 3.28}, "lowest_mixture_of_other_formulas": [{"formula": "HfO2", "space_group": "P2_1/c", "share_of_atoms": 0.875, "formation_energy_eV_per_atom": -3.802, "structure_is_from": "the Materials Project"}, {"formula": "HfSiO4", "space_group": "I4_1/amd", "share_of_atoms": 0.125, "formation_energy_eV_per_atom": -3.451, "structure_is_from": "the Materials Project"}], "energy_above_that_mixture_meV_per_atom": 52}, "notes_on_the_results": {"notes": ["DFT reaches this structure both by itself and after a learned potential has taken the relaxation's first steps. No distortion of lower symmetry was looked for, except any that an order of spins or orbitals brings, so the crystal may be unstable against one.", "Through its 7 O, each Hf shares edges with 6 to 7 Hf and 0 to 1 Si, and corners with 3 to 4 Hf and 0 to 2 Si. Through its 6 O, Si shares edges with 4 Hf, and corners with 7 Hf.", "No moments survive from a start with parallel spins.", "Whether the band gap is direct is left open, since the calculated cell is nearly 4 copies of a smaller one, whose bands it folds together."]}, "run_times": {"relaxation_and_ground_state": ["The learned potential PET-MAD, first guess at the structure, which DFT may not use (48 atoms): 22 s on 4 vCPUs (Intel Xeon).", "r²SCAN single point, 3 runs (48 atoms, 18 k-points): from 66 s to 2.1 min (spin-polarised) on 4 vCPUs, summing to 5.3 min.", "r²SCAN single point (48 atoms, 72 k-points): 81 s on 16 vCPUs (AMD EPYC).", "r²SCAN relaxation, 2 runs (48 atoms, 18 k-points): 47 s (6 steps) and 71 s (5 steps) on 16 vCPUs (AMD EPYC).", "r²SCAN single point with band energies (48 atoms, 18 k-points, bands at 88 k-points): 82 s on 16 vCPUs (AMD EPYC).", "r²SCAN single point with band energies (48 atoms, 18 k-points, bands at 15 k-points): 2.9 min on 4 vCPUs (Intel Xeon Platinum 8488C).", "r²SCAN+SOC single point with band energies (48 atoms, 18 k-points, bands at 12 k-points): 6 s on one H100 GPU.", "Together these used 1.8 vCPU-hours and 6 s of an H100."]}}